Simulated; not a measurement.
{"formula": "FrK2Ag3As2", "space_group": "R-3m", "property": "refractive index and optical absorption", "method": {"name": "r²SCAN+rVV10 by independent particles, moved to HSE06's gap, without excitons, local fields, phonons or spin–orbit coupling", "program": "dft", "known_error": "In our tests on 54 crystals with direct gaps over 1.2 eV, it missed the refractive index measured below the gap by 3% on average, while Abbe numbers were about a quarter too high, and absorption near the edge was often only half the measured."}, "notes": ["The onsets share the error of HSE06's gap. In our tests on 80 compounds of Cu or Ag, HSE06 missed the measured gap by 0.35 eV on average, and was usually too narrow.", "Coordinates of k are in the reciprocal axes of the conventional cell.", "The remaining notes are on the crystal's structure and ground state.", "Nearly all the compounds of Fr from which the hull is built are copies of like elements' compounds, so a missing competing phase is likelier than usual.", "The gap in r²SCAN+rVV10 is typically 20 to 30% too narrow, by our tests."], "caution": "Some of these results are doubtful; see the notes after them.", "values": {"refractive_index_at_long_wavelengths": 2.8, "electronic_permittivity": 7.84, "refractive_index_at_589_nm": 3.51, "refractive_index_at_589_nm_by_polarisation": {"across c": 3.6, "along c": 3.34}, "birefringence_at_long_wavelengths": 0.056, "birefringence_at_589_nm": 0.263, "abbe_number": null, "onset_of_direct_absorption_at_1_per_μm_eV": 1.56, "onset_above_band_gap_eV": 0.04, "onset_of_direct_absorption_at_10_per_μm_eV": 2.23, "direct_absorption_at_589_nm_per_μm": 6.4, "efficiency_of_an_ideal_solar_cell_0.5_μm_thick_by_direct_absorption_percent": 29.8}, "structure": {"cell": {"a": 6.038, "c": 21.746}, "sites": [["Fr", "3a", 0, 0, 0], ["K", "6c", 0, 0, 0.4097], ["Ag", "9d", 0.5, 0, 0.5], ["As", "6c", 0, 0, 0.2521]], "relaxed_in": "r²SCAN+rVV10", "starting_structure": "a guess, made by putting other elements into another crystal's structure, with its cell estimated from like compounds, by learned potentials and a fit to DFT's volumes"}, "ground_state": {"method": "r²SCAN+rVV10", "program": "dft", "energy_above_hull_meV_per_atom": 0, "magnetic_order": "none"}, "notes_on_the_results": {"notes": ["Every transition is moved up by 0.34 eV, which makes the least direct gap 1.52 eV, as in HSE06. That is also its band gap.", "The transition across r²SCAN+rVV10's least direct gap, at the zone-boundary point k = (0, 0, 1.5), is allowed: its Kane energy 2|p|²/m is 3.40 eV, as a mean over polarisations (5.1 across c and 0.00 along c). That is summed over the 2 transitions within about 0.03 eV of the lowest.", "Some polarisation reaches 1 per μm at 1.54 eV, and at 2.21 eV all of them do, a spread of 0.67 eV. By axis, it is first reached at 1.54 eV across c and 2.21 eV along c.", "Up to 9 eV, the mean ε₂, smoothed by 0.1 eV, has peaks of 11 at 2.9 eV, 12 at 4.1 eV and 3.1 at 7.3 eV.", "Light of 589 nm lies above the direct gap, so the index there is the real part of a complex one, which we haven't tested and which can change fast with the wavelength. The mean index rises by 0.4175 from 656 to 486 nm, for an Abbe number of 6.0, which doesn't count, since the crystal absorbs at or near those wavelengths.", "Sunlight (AM1.5G) offers 28.3 mA/cm² above the band gap of 1.52 eV, of which a film 500 nm thick on a mirror, with no reflection at its front, absorbs 26.5. With only the radiative loss of a perfect absorber with that gap, a film's efficiency would be 29.8%.", "Spin–orbit coupling, which is left out, narrows the least direct gap by 0.11 eV, and may move the onsets by as much."]}, "run_times": {"this_property": ["HSE06 single point with band energies (8 atoms, 108 k-points, bands at 3 k-points): 43 s on 32 vCPUs (AMD EPYC).", "r²SCAN+rVV10 single point with independent-particle optics, 2 runs (8 atoms, 108 k-points): 23 s (1 k-point for the optics, 14 empty bands) and 5.8 min (41 empty bands, k·p interpolation between the k-points) on 4 vCPUs (AMD EPYC).", "Together these used 48 vCPU-minutes."]}}